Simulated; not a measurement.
{"formula": "LaY2Co6", "space_group": "P6/mmm", "property": "electric field gradients and quadrupole couplings", "method": {"name": "r²SCAN", "program": "dft", "known_error": "In our tests on 74 crystals, none a known magnet or with a U, 83 quadrupole couplings lay typically 10% from the measured ones, but small ones can be far off, and in four salts with nearly degenerate d orbitals Fe's Mössbauer splittings were mostly 1.6 to 3 times too large."}, "notes": ["The gradients are for atoms at rest. Vzz is the tensor's principal value of largest size. A coupling is the size of eQVzz/h, for the isotope's tabulated quadrupole moment Q (Stone, IAEA, INDC(NDS)-0833, 2021).", "The gradients are those of the magnetic state, whose order, uneven filling of the orbitals or slight distortion can give a site a gradient or an asymmetry that the structure's symmetry forbids. Where it makes a site's atoms differ, the largest is given. An NQR line leaves out the hyperfine field of that order, which would split it.", "The remaining notes are on the crystal's structure and ground state.", "r²SCAN puts the magnetic metals Cr, Fe and Co too low in energy beside many of their compounds, so one that has been made can seem unstable, most of all where that element is among its competing phases.", "r²SCAN can give a metal moments that are too large, or that the real one lacks, and can choose the wrong order."], "caution": "Some of these results are doubtful; see the notes after them.", "structure": {"cell": {"a": 6.781, "c": 4.138}, "sites": [["La", "1a", 0, 0, 0], ["Y", "2c", "1/3", "2/3", 0], ["Co", "6k", 0.336, 0, 0.5]], "relaxed_in": "r²SCAN", "starting_structure": "a calculated one from the Alexandria database"}, "values": {"sites": {"La": {"Vzz_1e21_V_per_m2": -6.33, "asymmetry": 0.0, "isotope": "139La", "quadrupole_coupling_size_MHz": 31.5, "highest_NQR_line_MHz": 6.76}, "Y": {"Vzz_1e21_V_per_m2": -4.45, "asymmetry": 0.0}, "Co": {"Vzz_1e21_V_per_m2": 3.09, "asymmetry": 0.52, "Vzz_axis": "along c", "isotope": "59Co", "quadrupole_coupling_size_MHz": 31.4, "highest_NQR_line_MHz": 6.53}}}, "ground_state": {"method": "r²SCAN", "program": "dft", "energy_above_hull_meV_per_atom": 65, "magnetic_order": "antiferromagnetic"}, "notes_on_the_results": {"notes": ["By Löwdin's projections, Co's d orbitals hold 7.82 electrons, and dxy + dx²−y² − (dxz + dyz)/2 − dz² is −0.02, with z along the axis of Vzz. These counts move charge from anions to cations, so they compare only between sites with like neighbours, and to about 0.03 electron. A positive imbalance makes Vzz more positive, but uneven p orbitals, which aren't counted, often outweigh it.", "At La and Y, a coarser mesh of k-points may change the gradient by up to a quarter, or by 0.04 × 10²¹ V/m² where it is small."]}, "run_times": {"this_property": ["r²SCAN single point with electric field gradients, 2 runs (18 atoms, spin-polarised): 27 s (384 k-points) and 54 s (800 k-points) on 16 vCPUs (AMD EPYC).", "r²SCAN single point (18 atoms, 384 k-points, spin-polarised): 37 s on 16 vCPUs (AMD EPYC).", "Together these used 31 vCPU-minutes."]}}